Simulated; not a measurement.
{"series": "Capture at the levels of Al_C–B_C in diamond", "what_changes": "the charge", "about": "These values are gathered from the members' own records, and the series may have further members that aren't given here. A pair of members is compared in the methods that have both. The methods disagree on it if two put it in opposite orders, each by more than any stated margin, and it's otherwise too close to tell if one is within that margin. Signs are counted likewise. A percentage is null where the mean size is within the margin. Agreement between methods doesn't show that they're right.", "quantities": [{"quantity": "the level above the valence band, in eV", "methods_and_checks": ["DFT, in supercells of 120 to 224 sites, with the screened hybrid HSE06, r²SCAN with 1/ε∞ of exact exchange (DD-r²SCAN), the middle-range hybrid HISS and plain r²SCAN. Each has its own band edges and its own curves, along the line between the two charges' minima. A small v is a vacancy. HSE06's levels passed their lab check, missing 55 measured ones, mostly in Si, Ge and GaN, by 0.13 eV on average (10% of the gap), while HISS's and r²SCAN's failed it. HSE06's differences within a host missed by 0.14 eV, nearly their own mean size, its only three in oxides were about 0.4 eV too shallow, and no gate oxide or silicon nitride was checked."], "members": [{"member": "(+1/0)", "note": "Its own record has further notes. It's outside the gap in r²SCAN.", "HSE06": 0.03, "DD-r²SCAN": 0.15, "HISS": 0.15, "r²SCAN": -0.16}, {"member": "(0/-1)", "HSE06": 2.24, "DD-r²SCAN": 2.25, "HISS": 2.49, "r²SCAN": 1.71}, {"member": "(-1/-2)", "note": "Its own record has further notes.", "HSE06": 4.11, "DD-r²SCAN": 4.29, "HISS": 4.56, "r²SCAN": 3.62}], "agreement": {"margin": 0.03, "all methods": {"on_each_member's_sign": {"agree": 2, "disagree": 1}, "on_each_pair's_order": {"agree": 3, "disagree": 0}}, "DD-r²SCAN against HSE06": {"on_each_member's_sign": {"agree": 2, "disagree": 0, "too_close_to_tell": 1}, "on_each_pair's_order": {"agree": 3, "disagree": 0}, "mean_difference": 0.103, "mean_absolute_difference_as_percent_of_the_mean_size": 4.9, "mean_absolute_difference_in_changes_between_members_as_percent_of_their_mean_size": 4.2}, "HISS against HSE06": {"on_each_member's_sign": {"agree": 2, "disagree": 0, "too_close_to_tell": 1}, "on_each_pair's_order": {"agree": 3, "disagree": 0}, "mean_difference": 0.273, "mean_absolute_difference_as_percent_of_the_mean_size": 12.9, "mean_absolute_difference_in_changes_between_members_as_percent_of_their_mean_size": 8.1}, "r²SCAN against HSE06": {"on_each_member's_sign": {"agree": 2, "disagree": 0, "too_close_to_tell": 1}, "on_each_pair's_order": {"agree": 3, "disagree": 0}, "mean_difference": -0.403, "mean_absolute_difference_as_percent_of_the_mean_size": 19.0, "mean_absolute_difference_in_changes_between_members_as_percent_of_their_mean_size": 8.3}}}, {"quantity": "the mean of the two charges' relaxation energies, in eV", "methods_and_checks": ["DFT, in supercells of 120 to 224 sites, with the screened hybrid HSE06, r²SCAN with 1/ε∞ of exact exchange (DD-r²SCAN), the middle-range hybrid HISS and plain r²SCAN. Each has its own band edges and its own curves, along the line between the two charges' minima. A small v is a vacancy. These missed their lab check: 20 in HSE06, mostly in GaN, were too large by 0.17 eV on average (53% of their mean), as an offset and not a factor, though changes within a host were good to 28%."], "members": [{"member": "(+1/0)", "note": "Its own record has further notes.", "HSE06": 0.21, "DD-r²SCAN": 0.22, "HISS": 0.3, "r²SCAN": 0.06}, {"member": "(0/-1)", "HSE06": 0.48, "DD-r²SCAN": 0.49, "HISS": 0.55, "r²SCAN": 0.41}, {"member": "(-1/-2)", "note": "Its own record has further notes.", "HSE06": 0.27, "DD-r²SCAN": 0.28, "HISS": 0.29, "r²SCAN": 0.26}], "agreement": {"margin": 0.03, "all methods": {"on_each_member's_sign": {"agree": 3, "disagree": 0}, "on_each_pair's_order": {"agree": 2, "disagree": 0, "too_close_to_tell": 1}}, "DD-r²SCAN against HSE06": {"on_each_member's_sign": {"agree": 3, "disagree": 0}, "on_each_pair's_order": {"agree": 3, "disagree": 0}, "mean_difference": 0.01, "mean_absolute_difference_as_percent_of_the_mean_size": 3.1, "mean_absolute_difference_in_changes_between_members_as_percent_of_their_mean_size": 0.0}, "HISS against HSE06": {"on_each_member's_sign": {"agree": 3, "disagree": 0}, "on_each_pair's_order": {"agree": 2, "disagree": 0, "too_close_to_tell": 1}, "mean_difference": 0.06, "mean_absolute_difference_as_percent_of_the_mean_size": 18.8, "mean_absolute_difference_in_changes_between_members_as_percent_of_their_mean_size": 25.9}, "r²SCAN against HSE06": {"on_each_member's_sign": {"agree": 3, "disagree": 0}, "on_each_pair's_order": {"agree": 3, "disagree": 0}, "mean_difference": -0.0767, "mean_absolute_difference_as_percent_of_the_mean_size": 24.0, "mean_absolute_difference_in_changes_between_members_as_percent_of_their_mean_size": 51.9}}}]}